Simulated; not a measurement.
{"material": "amorphous SiO₂/largely crystalline HfO₂ with an oxide layer of 50% Ag and 50% Mg", "family": "dipole layers between amorphous silica and largely crystalline hafnia", "design": {"dopant": "Mg", "codopant": "Ag", "share": 50}, "added_cations_1e14_per_cm2": {"Ag": 3.63, "Mg": 3.63}, "method": "Learned potentials made this structure. NEP89 quenched the two films, and PET-MAD relaxed them, and then, with every mass set to 25 u, melted the middle of the stack at 5000 K, held it at 3200 K for 4.5 ps, cooled it to 1400 K in 9 ps and then to 100 K, and relaxed it. r²SCAN at 500 eV (PAW, Γ point, dipole correction) then relaxed it for up to 12 steps, towards 0.12 eV/Å. Atoms tagged 0 stayed where the potentials put them, and those tagged 2 moved as one body. The undoped stacks' and crystalline oxides' values were calculated beforehand in the DFT code, with the same PAW files. A threshold shift is the vacuum step of a blank, which is the same stack with a layer of HfO₂, less this stack's.", "check_against_measurements": "This method missed its check: for six elements, differences between mean shifts were 0.32 V off, where 0.25 was allowed and predicting no change gives 0.44. That supports a large change's direction, and not its size. The other quantities are unchecked. No measured shift was compared for Ag.", "limits": "There is no silicon channel, gate metal or fixed charge, and the layer was put at the interface by hand. The potentials have no explicit long-range electrostatics. PET-MAD's energies favour large dipoles more than r²SCAN's do, so it probably exaggerates differences between layers. The slab's free faces can set its gap. The melt's height is fixed by an assumed volume for each oxide, which the added thickness mostly repeats.", "note": "This is one small glass. Its step scatters from glass to glass by 0.6 to 1.2 V, depending on the layer, so only the mean of many is a prediction. A state's shares are as the DFT code divides it among the atoms, and another division would give other shares.", "zero_of_the_shifts": "The blank only adds HfO₂ to HfO₂, which should shift nothing, yet its vacuum step lies 0.26 ± 0.05 V from that of the stack with no layer, for an unknown cause. So the zero of these shifts is unsure by about that much, and those from the blank were mostly more negative than the measured ones.", "threshold_shift_of_all_cells_V": {"mean": -0.776, "standard_error": 0.081, "cells": 123, "mean_from_the_stack_with_no_layer": -0.506}, "r2SCAN": {"vacuum_step_hafnia_less_silica_eV": -0.71, "slab_gap_eV": 2.442, "highest_filled_state_shares": {"Si": 0.02, "O": 0.39, "Hf": 0.01, "Mg": 0.0, "Ag": 0.58}, "lowest_empty_state_shares": {"Si": 0.02, "O": 0.36, "Hf": 0.03, "Mg": 0.01, "Ag": 0.58}, "threshold_shift_V": -0.763, "largest_force_left_eV_per_angstrom": 0.045, "dopants": {"Ag": {"effective_coordination_number": 3.54, "oxygen_bond_angstrom": 2.422, "share_of_its_oxygens_on_Si": 0.53, "share_of_its_oxygens_on_Hf": 0.53}, "Mg": {"effective_coordination_number": 4.23, "oxygen_bond_angstrom": 2.01, "share_of_its_oxygens_on_Si": 0.44, "share_of_its_oxygens_on_Hf": 0.69}}, "Si_O_Si_bridges": 42, "oxygens_on_one_Si": 12, "O_O_bonds": 0}, "structure_from_the_learned_potentials": {"cell_angstrom": [10.5, 10.5, 28.0], "elements": "Si Si O O O O O Si O O Si O O O Si O O O Si O O Si Si O O O O Si O O O O Si O Si O Si O Si O O O O O Si O Si Si Si O O Si Si O O O O O O Si O O O O O Si O Si Si O Si O O O O Hf O Hf Hf Hf O O O O O O Hf Hf Hf O O O Hf Hf Hf O O O O O Hf O O O O Hf Hf O O Hf O Hf O O O Hf Hf O O O Hf Hf O O Hf O Hf Hf O Hf O Hf O O O O O O O O O O O O O Mg O O O Mg Ag O Ag Ag O Ag Mg Mg", "tags": "00011101010000001100100100011011000111101101111110000000010110110001011022212212211211211212211211212222111122221212121212111122212211111111222211111111111111", "positions_angstrom": [[7.484, 8.54, 6.072], [7.099, 0.85, 6.06], [1.597, 6.34, 5.729], [3.862, 1.109, 9.954], [5.035, 6.134, 11.203], [9.478, 0.054, 11.623], [4.735, 9.194, 8.738], [1.582, 7.792, 10.928], [6.748, 2.186, 5.194], [0.058, 8.383, 10.86], [2.865, 2.581, 6.196], [6.34, 3.605, 7.304], [8.898, 7.745, 6.118], [1.711, 3.65, 5.76], [1.023, 4.974, 6.371], [5.766, 0.5, 6.96], [4.231, 3.308, 13.534], [9.297, 1.578, 13.729], [5.43, 6.338, 5.835], [4.28, 2.982, 5.556], [5.429, 1.374, 11.957], [6.027, 9.98, 8.21], [9.657, 0.68, 7.89], [9.992, 2.567, 11.348], [5.428, 6.012, 7.45], [2.886, 7.628, 7.686], [1.308, 4.886, 7.973], [5.594, 2.652, 12.964], [1.491, 6.356, 10.165], [9.919, 5.189, 6.179], [6.371, 0.348, 9.556], [2.562, 2.559, 15.347], [6.574, 5.019, 8.087], [10.076, 2.051, 8.685], [5.82, 3.424, 5.763], [1.743, 2.819, 10.001], [5.157, 0.372, 10.678], [1.202, 1.158, 12.865], [3.722, 3.622, 15.093], [6.456, 7.503, 5.405], [4.224, 3.718, 10.06], [10.111, 4.575, 9.788], [7.07, 8.876, 7.62], [3.292, 5.179, 15.095], [5.388, 4.637, 10.767], [6.598, 4.784, 9.663], [10.179, 1.303, 12.39], [9.242, 1.257, 15.322], [9.268, 9.374, 10.51], [3.097, 2.569, 7.796], [2.08, 8.963, 5.6], [1.762, 10.338, 6.43], [2.645, 7.499, 6.081], [8.332, 1.097, 7.08], [2.472, 10.2, 7.874], [7.482, 9.965, 5.26], [10.321, 6.966, 8.13], [2.548, 8.766, 10.072], [4.007, 6.961, 5.392], [0.525, 5.766, 9.057], [8.437, 2.453, 16.018], [2.395, 1.121, 5.676], [9.434, 10.024, 9.014], [6.186, 3.813, 11.976], [0.201, 0.15, 6.76], [9.241, 6.435, 7.008], [7.943, 5.784, 7.7], [0.127, 2.971, 9.914], [3.154, 8.936, 8.608], [7.968, 8.498, 10.781], [3.245, 2.545, 9.429], [5.884, 4.93, 5.107], [5.529, 4.251, 20.876], [5.531, 7.752, 20.87], [8.056, 0.758, 21.07], [0.31, 7.804, 18.771], [8.053, 7.756, 21.067], [4.272, 0.751, 22.453], [5.45, 7.637, 18.714], [9.522, 4.254, 22.465], [2.802, 7.748, 21.06], [6.342, 8.034, 16.904], [4.373, 9.335, 18.2], [0.282, 0.764, 20.872], [4.062, 6.471, 18.023], [4.969, 3.428, 16.111], [4.274, 4.249, 22.459], [7.149, 7.186, 14.984], [6.492, 2.221, 16.299], [5.562, 2.503, 22.833], [3.742, 10.26, 14.249], [0.278, 4.251, 20.882], [9.522, 7.754, 22.454], [0.527, 4.338, 18.649], [1.994, 0.786, 14.703], [3.123, 2.497, 22.888], [1.436, 4.701, 16.992], [1.306, 2.457, 19.073], [0.314, 9.506, 22.816], [1.101, 7.709, 16.892], [1.69, 9.502, 21.349], [0.28, 7.75, 20.872], [2.806, 0.754, 21.063], [3.123, 9.499, 22.874], [9.17, 3.642, 18.339], [2.148, 0.715, 18.328], [8.003, 5.184, 17.914], [3.821, 1.547, 18.652], [8.372, 6.009, 22.887], [9.526, 0.755, 22.457], [5.533, 0.761, 20.874], [1.686, 2.501, 21.362], [9.587, 6.22, 18.304], [5.562, 9.502, 22.821], [5.185, 9.49, 11.537], [6.938, 6.004, 21.359], [5.485, 0.584, 18.783], [8.054, 4.255, 21.079], [6.304, 1.86, 14.188], [3.124, 6.004, 22.885], [2.619, 6.276, 16.723], [6.941, 9.506, 21.357], [5.956, 8.824, 14.532], [9.548, 9.132, 17.874], [10.298, 9.058, 15.908], [6.69, 2.155, 18.397], [4.271, 7.749, 22.449], [1.686, 5.999, 21.361], [8.375, 9.505, 22.885], [4.521, 9.314, 16.069], [0.312, 6.006, 22.833], [6.938, 2.505, 21.364], [7.329, 5.503, 16.105], [1.49, 6.1, 19.256], [6.812, 9.498, 19.21], [2.1, 7.54, 12.392], [6.799, 6.1, 19.192], [7.226, 6.707, 13.047], [2.657, 10.478, 16.555], [0.237, 0.903, 15.934], [8.374, 2.504, 22.893], [5.562, 6.003, 22.825], [0.314, 2.501, 22.836], [2.802, 4.25, 21.076], [9.039, 7.726, 15.172], [6.287, 7.754, 11.539], [3.441, 7.76, 15.488], [1.546, 9.501, 19.228], [8.539, 10.317, 15.669], [2.673, 8.526, 13.863], [8.377, 5.35, 11.635], [1.045, 9.376, 14.429], [3.838, 5.966, 13.069], [9.466, 7.783, 12.892], [5.938, 0.338, 16.694], [9.308, 1.47, 18.994], [7.66, 9.514, 17.335], [5.53, 10.333, 13.371]]}, "structure_after_r2SCAN": {"cell_angstrom": [10.5, 10.5, 28.0], "elements": "Si Si O O O O O Si O O Si O O O Si O O O Si O O Si Si O O O O Si O O O O Si O Si O Si O Si O O O O O Si O Si Si Si O O Si Si O O O O O O Si O O O O O Si O Si Si O Si O O O O Hf O Hf Hf Hf O O O O O O Hf Hf Hf O O O Hf Hf Hf O O O O O Hf O O O O Hf Hf O O Hf O Hf O O O Hf Hf O O O Hf Hf O O Hf O Hf Hf O Hf O Hf O O O O O O O O O O O O O Mg O O O Mg Ag O Ag Ag O Ag Mg Mg", "tags": "00011101010000001100100100011011000111101101111110000000010110110001011022212212211211211212211211212222111122221212121212111122212211111111222211111111111111", "positions_angstrom": [[7.484, 8.54, 6.072], [7.099, 0.85, 6.06], [1.597, 6.34, 5.729], [3.793, 1.173, 9.917], [4.904, 6.286, 11.051], [9.318, 0.101, 11.59], [4.735, 9.194, 8.738], [1.499, 7.832, 10.909], [6.748, 2.186, 5.194], [-0.022, 8.43, 10.847], [2.865, 2.581, 6.196], [6.34, 3.605, 7.304], [8.898, 7.745, 6.118], [1.711, 3.65, 5.76], [1.023, 4.974, 6.371], [5.766, 0.5, 6.96], [3.96, 3.464, 13.402], [9.089, 1.729, 13.628], [5.43, 6.338, 5.835], [4.28, 2.982, 5.556], [5.341, 1.566, 11.87], [6.027, 9.98, 8.21], [9.657, 0.68, 7.89], [9.818, 2.638, 11.272], [5.428, 6.012, 7.45], [2.886, 7.628, 7.686], [1.308, 4.886, 7.973], [5.368, 2.831, 12.908], [1.434, 6.381, 10.181], [9.919, 5.189, 6.179], [6.331, 0.41, 9.528], [2.216, 2.844, 15.192], [6.574, 5.019, 8.087], [10.076, 2.051, 8.685], [5.82, 3.424, 5.763], [1.679, 2.87, 10.008], [5.108, 0.503, 10.638], [1.017, 1.279, 12.754], [3.424, 3.858, 14.945], [6.456, 7.503, 5.405], [4.134, 3.807, 10.025], [10.063, 4.598, 9.724], [7.07, 8.876, 7.62], [3.033, 5.429, 14.965], [5.269, 4.771, 10.705], [6.541, 4.819, 9.664], [9.985, 1.391, 12.317], [8.979, 1.473, 15.23], [9.181, 9.405, 10.488], [3.097, 2.569, 7.796], [2.08, 8.963, 5.6], [1.762, 10.338, 6.43], [2.645, 7.499, 6.081], [8.332, 1.097, 7.08], [2.472, 10.2, 7.874], [7.482, 9.965, 5.26], [10.321, 6.966, 8.13], [2.507, 8.77, 10.058], [4.007, 6.961, 5.392], [0.508, 5.766, 9.052], [8.184, 2.69, 15.891], [2.395, 1.121, 5.676], [9.407, 10.025, 8.992], [6.014, 4.022, 11.995], [0.201, 0.15, 6.76], [9.241, 6.435, 7.008], [7.943, 5.784, 7.7], [0.063, 3.016, 9.891], [3.154, 8.936, 8.608], [7.873, 8.531, 10.71], [3.175, 2.61, 9.423], [5.884, 4.93, 5.107], [5.167, 4.594, 20.775], [5.17, 8.095, 20.769], [7.695, 1.101, 20.969], [0.009, 8.112, 18.674], [7.692, 8.099, 20.966], [3.911, 1.095, 22.352], [5.121, 7.93, 18.635], [9.161, 4.597, 22.364], [2.441, 8.092, 20.96], [6.058, 8.3, 16.846], [4.076, 9.63, 18.11], [-0.08, 1.108, 20.771], [3.751, 6.752, 17.932], [4.656, 3.641, 15.968], [3.912, 4.593, 22.358], [6.85, 7.405, 14.942], [6.23, 2.518, 16.233], [5.201, 2.847, 22.732], [3.496, 10.516, 14.153], [-0.084, 4.595, 20.781], [9.161, 8.098, 22.353], [0.194, 4.668, 18.544], [1.745, 1.019, 14.624], [2.761, 2.841, 22.787], [1.106, 4.991, 16.876], [0.965, 2.791, 18.967], [-0.048, 9.85, 22.715], [0.805, 7.971, 16.794], [1.329, 9.846, 21.248], [-0.081, 8.094, 20.771], [2.445, 1.098, 20.962], [2.762, 9.843, 22.773], [8.845, 3.93, 18.247], [1.782, 1.05, 18.197], [7.676, 5.468, 17.882], [3.465, 1.831, 18.558], [8.011, 6.353, 22.786], [9.164, 1.099, 22.356], [5.172, 1.105, 20.773], [1.325, 2.845, 21.261], [9.258, 6.518, 18.234], [5.2, 9.846, 22.72], [5.105, 9.648, 11.523], [6.577, 6.347, 21.258], [5.15, 0.902, 18.684], [7.692, 4.598, 20.978], [6.053, 2.059, 14.146], [2.762, 6.348, 22.784], [2.329, 6.535, 16.618], [6.58, 9.85, 21.256], [5.685, 9.04, 14.487], [9.228, 9.384, 17.753], [10.0, 9.277, 15.799], [6.349, 2.498, 18.31], [3.91, 8.092, 22.348], [1.324, 6.342, 21.26], [8.014, 9.848, 22.784], [4.243, 9.588, 16.003], [-0.049, 6.35, 22.732], [6.577, 2.849, 21.263], [7.008, 5.716, 16.062], [1.172, 6.423, 19.152], [6.485, 9.833, 19.119], [1.977, 7.627, 12.395], [6.472, 6.427, 19.123], [6.935, 6.888, 13.027], [2.411, 10.768, 16.463], [-0.031, 1.122, 15.868], [8.013, 2.848, 22.792], [5.2, 6.346, 22.724], [-0.047, 2.845, 22.735], [2.441, 4.594, 20.975], [8.75, 7.941, 15.054], [6.15, 7.898, 11.454], [3.171, 8.03, 15.428], [1.207, 9.84, 19.111], [8.248, 10.548, 15.558], [2.432, 8.77, 13.788], [8.149, 5.372, 11.841], [0.789, 9.591, 14.355], [3.814, 6.189, 13.004], [9.333, 7.764, 12.843], [5.652, 0.639, 16.606], [8.975, 1.751, 18.88], [7.35, 9.799, 17.258], [5.335, 10.547, 13.339]]}, "run_times": ["melt and quench of 2 cells with the learned potential PET-MAD, 64 runs (158 atoms): 2,712 to 5,168 s each on 4 vCPUs (AMD EPYC, Intel Xeon).", "r²SCAN relaxation, 124 runs (158 atoms): 103 to 993 s each on 16 vCPUs (AMD EPYC, Intel Xeon).", "HSE06 single point, 3 runs (158 atoms): 887 to 1,082 s each on 16 vCPUs (Intel Xeon)."]}